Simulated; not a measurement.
{"formula": "EuTe", "space_group": "Fm-3m", "property": "sound speeds, the Debye temperature, and rough estimates of the thermal conductivity", "method": {"name": "Christoffel's equation for sound, starting from the crystal as relaxed in PBE+D3", "program": "dft", "run_in": "PBE+D3", "by_quantity": ["Debye temperature, longitudinal speed of sound, transverse speed of sound: PBE+D3, from the elastic constants"], "in_general": "The elastic constants, from strained cells in the ground state's own method, give the speeds and the Debye temperature. Cahill's model gives the conductivity of a glass, and Slack's formula a rough one for the crystal, with no scattering calculated and the anharmonicity guessed from Poisson's ratio. In our test on 51 measured crystals, with r²SCAN's elastic constants, Slack's was typically off by a factor of 2.6, either way. The ground state's own program gives the stresses. Our own scripts fit the elastic constants to them, and apply the published formulas.", "caveats": ["The ground state's runs didn't search the filling of the open d or f shell, so a state of lower energy, perhaps with a gap, may have been missed."]}, "structure": {"cell": {"a": 6.421}, "sites": [["Eu", "4a", 0, 0, 0], ["Te", "4b", 0.5, 0.5, 0.5]], "relaxed_in": "PBE+D3", "starting_structure": "a measured one from the Crystallography Open Database"}, "values": {"longitudinal_sound_speed_of_a_polycrystal_in_km/s": 3.21, "shear_sound_speed_of_a_polycrystal_in_km/s": 1.92, "Debye_mean_of_the_sound_speeds_in_km/s": 2.04, "highest_sound_speed_in_any_direction_in_km/s": 3.94, "lowest_sound_speed_in_any_direction_in_km/s": 1.48, "acoustic_impedance_of_a_polycrystal_in_MRayl": 22.5, "Debye_temperature_from_the_elastic_constants_in_K": 189, "least_lattice_thermal_conductivity_at_300_K_by_Cahill's_model_in_W/(m_K)": 0.37, "lattice_thermal_conductivity_at_300_K_by_Slack's_formula_in_W/(m_K)": null}, "notes_on_the_results": {"notes": ["Sound, from the elastic constants by the DFT code's PBE+D3: in a polycrystal 3.21 km/s lengthwise and 1.92 in shear, from a bulk modulus of 37.8 GPa, a shear modulus of 26.0 GPa and a density of 7.01 g/cm³. Its acoustic impedance is 22.5 MRayl.", "The three waves' speeds in km/s are 3.94, 1.48 and 1.48 along a. Over all directions they range from 1.48 to 3.94.", "Debye temperature: 189 K, from a mean speed of 2.04 km/s, which is over the single crystal's directions and weights the slowest waves most.", "Cahill's model gives 0.37 W/(m K) at 300 K for the conductivity that its lattice would have as a glass, which is roughly the least that it could have.", "In PBE+D3 it is a metal, whose electrons carry and scatter heat, so Slack's estimate is left out."]}, "run_times": {"this_calculation": ["PBE+D3 relaxation in a fixed cell for the elastic constants, 2 runs (2 atoms, 18×18×18 k-mesh, spin-polarised, 1 step): 19 to 69 s each on 16 vCPUs (Intel Xeon).", "PBE+D3 relaxation in a fixed cell for the elastic constants (2 atoms, 18×18×18 k-mesh, spin-polarised, 1 step): 15 s on 4 vCPUs (Intel Xeon).", "Together these used 24 vCPU-minutes."]}}